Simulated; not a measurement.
{"formula": "MnZn3", "space_group": "Pm-3m", "property": "phonon-limited electrical resistivity", "method": {"name": "Harmonic phonons and their coupling to each spin's electrons by linear response in PBEsol, without spin–orbit coupling, and then the Boltzmann equation with the spins held in the ground state's order, whose result our own script scales to the converged plasma energies", "program": "dft", "known_error": "It leaves out magnons and disorder of the spins, and in our tests it gave 0.24 to 0.79 times the measured resistivities of seven magnets that are ordered at 300 K, and Fe's current a polarisation of 21%, against 77% measured in a film (arXiv:2412.20531)."}, "notes": ["The mesh of phonons stands for a supercell 11 Å wide.", "The resistivity that is given without an axis is the inverse of the conductivity's mean over directions, any mean free path is a mean too, and each plasma energy a root mean square.", "Magnons and disorder of the spins are left out. They add to the resistivity and mix the two spins' currents, the more so the nearer the ordering temperature is, which isn't calculated here.", "A magnet's phonons are interpolated plainly, with no correction from the mesh for the Fermi surface, which can put λ a fifth or more off.", "These numbers are for spins that are held in order, which can itself make directions differ. If the real crystal orders only below 300 K, or not at all, then at 300 K its current isn't polarised, and any disordered moments may scatter more than the phonons do.", "It's in PBEsol since we don't run r²SCAN's linear response on magnets.", "The remaining notes are on the crystal's structure and ground state.", "r²SCAN can give a metal moments that are too large, or that the real one lacks, and can choose the wrong order."], "caution": "Some of these results are doubtful; see the notes after them.", "values": {"resistivity_300K_microohm_cm": 16, "resistivity_by_axis_300K_microohm_cm": {"a": 16, "b": 16, "c": 16}, "current_weighted_mean_free_path_300K_nm": 11, "size_of_the_currents_spin_polarisation_percent": 0, "carriers_by_spin": {"each": {"plasma_energy_eV": 2.6, "states_at_fermi_level_per_eV_per_atom": 0.19, "electron_phonon_coupling_lambda": 0.17, "transport_electron_phonon_coupling": 0.19}}}, "structure": {"cell": {"a": 3.809}, "sites": [["Mn", "1a", 0, 0, 0], ["Zn", "3c", 0, 0.5, 0.5]], "relaxed_in": "r²SCAN", "starting_structure": "a measured one from the Crystallography Open Database"}, "ground_state": {"method": "r²SCAN", "program": "dft", "energy_above_hull_meV_per_atom": 0, "magnetic_order": "antiferromagnetic"}, "notes_on_the_results": {"notes": ["The values aren't for the structure given, but for the one to which it relaxes again in PBEsol, where its volume is 5.3% smaller. The moments within its atoms' spheres are 22% below the ground state's.", "The two spins conduct alike along every direction, so the current isn't polarised.", "Any mean free path isn't scaled to the converged plasma energies, and its convergence wasn't checked. With an eighth of the points on the mesh for the Fermi surface, the resistivity differs by up to 6%. For any spin that carries much of the current, the full mesh's density of states is within 3% of the converged one. The phonons' own mesh wasn't refined. The phonons were calculated directly at none of the wavevectors that would double the magnetic cell, so an instability there could be missed.", "The remaining notes are on the crystal's structure and ground state.", "In its magnetic order, a distortion strains the crystal by up to 0.4%, which is averaged out in the structure that is given."]}, "run_times": {"this_property": ["PBEsol single point, 2 runs (8 atoms, spin-polarised): 5 s (72 k-points) and 14 s (882 k-points) on 4 vCPUs (Intel Xeon).", "PBEsol relaxation (8 atoms, 350 k-points, spin-polarised, 5 steps): 17 s on 4 vCPUs (Intel Xeon Platinum 8488C).", "PBEsol DFPT electron–phonon coupling with its ground state and Boltzmann resistivity (8 atoms, 9×9×9 k-mesh, 3×3×3 q-mesh, 22×22×22 fine k- and q-mesh, spin-polarised): 25 min on 60 vCPUs (Intel Xeon).", "Together these used 25 vCPU-hours."]}}